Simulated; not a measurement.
{"series": "Adatoms on bare cubic TaN(100), distorted", "what_changes": "the adatom", "about": "These values are gathered from the members' own records, and the series may have further members that aren't given here. A pair of members is compared in the methods that have both. The methods disagree on it if two put it in opposite orders, each by more than any stated margin, and it's otherwise too close to tell if one is within that margin. Signs are counted likewise. A percentage is null where the mean size is within the margin. Agreement between methods doesn't show that they're right.", "quantities": [{"quantity": "barrier for hopping, in the easiest direction, in eV"}, {"quantity": "barrier for hopping, in any other direction, in eV"}, {"quantity": "adsorption energy, in eV", "methods_and_checks": ["Plane-wave PAW in the DFT code. Sites and paths were searched on a learned potential that was corrected to each member's first method, and were converged in every semilocal one, while any hybrid's values are single points. An adsorption energy is from the clean slab and the free atom, and is negative where the atom binds. Against 26 measured adsorption energies of metal atoms, nearly all on metals, r²SCAN+rVV10's median error is 26% (0.53 eV; always guessing the measured median gives 15%), and it binds too strongly in 21. That misses our mark of 10%."], "members": [{"member": "H", "note": "Its own record lists a doubt.", "rev-vdW-DF2": -2.882, "r²SCAN+rVV10": -2.908, "RPBE": -2.653}, {"member": "B", "note": "Its own record lists a doubt, and the adatom is only metastable on the surface. A rearranged structure has an adsorption energy of -6.48 eV in rev-vdW-DF2.", "rev-vdW-DF2": -5.614, "r²SCAN+rVV10": -5.929, "RPBE": -5.373}, {"member": "C", "note": "Its own record lists a doubt, and the adatom is only metastable on the surface. A rearranged structure has an adsorption energy of -7.31 eV in rev-vdW-DF2.", "rev-vdW-DF2": -7.208, "r²SCAN+rVV10": -7.297, "RPBE": -6.931}, {"member": "O", "note": "Its own record lists a doubt.", "rev-vdW-DF2": -7.177, "r²SCAN+rVV10": -7.166, "RPBE": -6.865}, {"member": "F", "note": "Its own record lists a doubt.", "rev-vdW-DF2": -5.912, "r²SCAN+rVV10": -5.927, "RPBE": -5.481}, {"member": "Na", "note": "Its own record lists a doubt.", "rev-vdW-DF2": -1.19, "r²SCAN+rVV10": -1.159, "RPBE": -0.853}, {"member": "Mg", "note": "Its own record lists a doubt.", "rev-vdW-DF2": -1.057, "r²SCAN+rVV10": -1.334, "RPBE": -0.704}, {"member": "Al", "note": "Its own record lists a doubt.", "rev-vdW-DF2": -3.084, "r²SCAN+rVV10": -3.381, "RPBE": -2.624}, {"member": "Si", "note": "Its own record lists a doubt, and the adatom is only metastable on the surface. A rearranged structure has an adsorption energy of -4.54 eV in rev-vdW-DF2.", "rev-vdW-DF2": -4.413, "r²SCAN+rVV10": -4.64, "RPBE": -3.867}, {"member": "P", "note": "Its own record lists a doubt, and the adatom is only metastable on the surface. A rearranged structure has an adsorption energy of -4.29 eV in rev-vdW-DF2.", "rev-vdW-DF2": -3.923}, {"member": "S", "note": "Its own record lists a doubt.", "rev-vdW-DF2": -4.923, "RPBE": -4.634}, {"member": "Cl", "note": "Its own record lists a doubt.", "rev-vdW-DF2": -4.344, "r²SCAN+rVV10": -4.562, "RPBE": -3.929}, {"member": "Ti", "note": "Its own record lists a doubt, and the adatom is only metastable on the surface. A rearranged structure has an adsorption energy of -4.49 eV in rev-vdW-DF2.", "rev-vdW-DF2": -4.076}, {"member": "Cr", "note": "Its own record lists a doubt.", "rev-vdW-DF2": -2.122, "r²SCAN+rVV10": -1.883}, {"member": "Mn", "note": "Its own record lists a doubt.", "rev-vdW-DF2": -2.183, "r²SCAN+rVV10": -2.19, "RPBE": -1.603}, {"member": "Co", "note": "Its own record lists a doubt, and the adatom is only metastable on the surface. A rearranged structure has an adsorption energy of -3.90 eV in rev-vdW-DF2.", "rev-vdW-DF2": -3.405, "r²SCAN+rVV10": -2.882}, {"member": "Ni", "note": "Its own record lists a doubt, and the adatom is only metastable on the surface.", "rev-vdW-DF2": -3.555, "r²SCAN+rVV10": -3.294}, {"member": "Cu", "note": "Its own record lists a doubt.", "rev-vdW-DF2": -2.26, "r²SCAN+rVV10": -2.455, "RPBE": -1.767}, {"member": "Zn", "note": "Its own record lists a doubt.", "rev-vdW-DF2": -0.558, "r²SCAN+rVV10": -0.809, "RPBE": -0.153}, {"member": "Ga", "note": "Its own record lists a doubt.", "rev-vdW-DF2": -2.555, "r²SCAN+rVV10": -2.829, "RPBE": -1.993}, {"member": "Ge", "note": "Its own record lists a doubt.", "rev-vdW-DF2": -3.833, "r²SCAN+rVV10": -4.044, "RPBE": -3.174}, {"member": "Y", "note": "Its own record lists a doubt, and the adatom is only metastable on the surface.", "rev-vdW-DF2": -3.857, "r²SCAN+rVV10": -3.857, "RPBE": -3.062}, {"member": "Zr", "note": "Its own record lists a doubt, and the adatom is only metastable on the surface. A rearranged structure has an adsorption energy of -5.38 eV in rev-vdW-DF2.", "rev-vdW-DF2": -4.919}, {"member": "Mo", "note": "Its own record lists a doubt, and the adatom is only metastable on the surface. A rearranged structure has an adsorption energy of -4.85 eV in rev-vdW-DF2.", "rev-vdW-DF2": -3.891, "r²SCAN+rVV10": -3.145, "RPBE": -3.152}, {"member": "Ru", "note": "Its own record lists a doubt, and the adatom is only metastable on the surface. A rearranged structure has an adsorption energy of -5.82 eV in rev-vdW-DF2.", "rev-vdW-DF2": -5.02, "r²SCAN+rVV10": -4.491}, {"member": "Rh", "note": "Its own record lists a doubt, and the adatom is only metastable on the surface.", "rev-vdW-DF2": -4.842, "RPBE": -3.846}, {"member": "Pd", "note": "Its own record lists a doubt, and the adatom is only metastable on the surface.", "rev-vdW-DF2": -3.119, "r²SCAN+rVV10": -3.336}, {"member": "Ag", "note": "Its own record lists a doubt.", "rev-vdW-DF2": -1.881, "r²SCAN+rVV10": -2.02, "RPBE": -1.317}, {"member": "In", "note": "Its own record lists a doubt.", "rev-vdW-DF2": -2.285, "r²SCAN+rVV10": -2.467, "RPBE": -1.633}, {"member": "Sn", "note": "Its own record lists a doubt.", "rev-vdW-DF2": -3.408, "r²SCAN+rVV10": -3.552, "RPBE": -2.671}, {"member": "Sb", "note": "Its own record lists a doubt.", "rev-vdW-DF2": -3.105, "r²SCAN+rVV10": -3.067, "RPBE": -2.323}, {"member": "Hf", "note": "Its own record lists a doubt, and the adatom is only metastable on the surface. A rearranged structure has an adsorption energy of -5.32 eV in rev-vdW-DF2.", "rev-vdW-DF2": -4.813}, {"member": "Ta", "note": "Its own record lists a doubt, and the adatom is only metastable on the surface. A rearranged structure has an adsorption energy of -6.32 eV in rev-vdW-DF2.", "rev-vdW-DF2": -5.85, "r²SCAN+rVV10": -6.026, "RPBE": -5.47}, {"member": "W", "note": "Its own record lists a doubt, and the adatom is only metastable on the surface. A rearranged structure has an adsorption energy of -6.26 eV in rev-vdW-DF2.", "rev-vdW-DF2": -5.552, "r²SCAN+rVV10": -5.156, "RPBE": -4.901}, {"member": "Re", "note": "Its own record lists a doubt, and the adatom is only metastable on the surface. A rearranged structure has an adsorption energy of -5.87 eV in rev-vdW-DF2.", "rev-vdW-DF2": -4.757, "r²SCAN+rVV10": -4.599, "RPBE": -4.011}, {"member": "Os", "note": "Its own record lists a doubt, and the adatom is only metastable on the surface. A rearranged structure has an adsorption energy of -6.71 eV in rev-vdW-DF2.", "rev-vdW-DF2": -5.592}, {"member": "Pt", "note": "Its own record lists a doubt, and the adatom is only metastable on the surface.", "rev-vdW-DF2": -4.986, "r²SCAN+rVV10": -5.078}, {"member": "Au", "note": "Its own record lists a doubt.", "rev-vdW-DF2": -2.994, "r²SCAN+rVV10": -3.268, "RPBE": -2.341}, {"member": "Bi", "note": "Its own record lists a doubt.", "rev-vdW-DF2": -2.909, "r²SCAN+rVV10": -2.701, "RPBE": -2.11}], "agreement": {"margin": 0.02, "all methods": {"on_each_member's_sign": {"agree": 34, "disagree": 0}, "on_each_pair's_order": {"agree": 508, "disagree": 37, "too_close_to_tell": 4}}, "r²SCAN+rVV10 against rev-vdW-DF2": {"on_each_member's_sign": {"agree": 32, "disagree": 0}, "on_each_pair's_order": {"agree": 463, "disagree": 29, "too_close_to_tell": 4}, "mean_difference": -0.0152, "mean_absolute_difference_as_percent_of_the_mean_size": 5.8, "mean_absolute_difference_in_changes_between_members_as_percent_of_their_mean_size": 15.4}, "RPBE against rev-vdW-DF2": {"on_each_member's_sign": {"agree": 28, "disagree": 0}, "on_each_pair's_order": {"agree": 363, "disagree": 12, "too_close_to_tell": 3}, "mean_difference": 0.539, "mean_absolute_difference_as_percent_of_the_mean_size": 14.4, "mean_absolute_difference_in_changes_between_members_as_percent_of_their_mean_size": 11.6}}}]}